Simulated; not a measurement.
{"formula": "Ba4Eu4Zn3PtO15", "space_group": "P6_3mc", "property": "a calculation that gave no result", "of": {"calculation": "magnetocrystalline anisotropy", "settings": {"functional": "r2SCAN", "self-consistent": true}}, "method": {"name": "magnetocrystalline anisotropy, for the crystal as relaxed in r²SCAN", "program": "dft"}, "notes": ["The remaining notes are on the crystal's structure and ground state.", "r²SCAN puts Eu's filled 4f levels too high, which narrows the gap of a compound of divalent Eu or closes it, and its volume can be 5% too small. It also binds trivalent Eu too weakly, by about 0.6 eV for each Eu atom beyond its usual error, in our test against measurement.", "The ground state's band edges weren't searched for again with spin–orbit coupling, so its gap with that may be too wide. The ground state's two gaps alone don't show whether spin–orbit coupling has inverted the bands.", "Beside the open 4f shell of trivalent Ce, Eu or Yb, the gap in r²SCAN usually opens at the 4f levels, and was 4 to 8 times too narrow in our tests on five oxides.", "r²SCAN can choose the wrong magnetic order, or give one to a crystal that really has none."], "caution": "The crystal's structure or ground state is in some doubt; see the notes after the results.", "structure": {"cell": {"a": 11.644, "c": 6.744}, "sites": [["Ba", "2b", "1/3", "2/3", 0], ["Ba", "6c", 0.1714, 0.8286, 0.3245], ["Eu", "2a", 0, 0, 0.5012], ["Eu", "6c", 0.4791, 0.5209, 0.6745], ["Zn", "6c", 0.1721, 0.8279, 0.8379], ["Pt", "2b", "1/3", "2/3", 0.4805], ["O", "6c", 0.0837, 0.9163, 0.7342], ["O", "6c", 0.2509, 0.7491, 0.653], ["O", "6c", 0.4162, 0.5838, 0.3195], ["O", "12d", 0.0572, 0.3961, 0.9663]], "relaxed_in": "r²SCAN", "starting_structure": "a measured one from the Crystallography Open Database"}, "ground_state": {"method": "r²SCAN", "program": "dft", "energy_above_hull_meV_per_atom": 7, "magnetic_order": "ferromagnetic", "kind_of_order_is_decided_in_this_method": false}, "notes_on_the_results": {"notes": ["The anisotropy is not settled, since the spins' response to spin–orbit coupling comes out unstable. An unstable response may be the method's fault, or the calculated collinear order may be no minimum.", "The remaining notes are on the crystal's structure and ground state.", "Its Eu has a moment of about 6 μB, which marks it as trivalent, or nearly so. The real trivalent ion has no moment in its ground state, since its orbital moment, which is left out here, cancels its spin. r²SCAN also puts its one empty majority-spin 4f level at or just above the Fermi level, which closes any real gap or makes it far too narrow.", "The magnetic order is undecided, since an order that lay near or below parallel spins in rougher runs has no final run on this structure.", "A distortion to a lower symmetry shifts atoms by up to 0.04 Å, which is averaged out in the structure that is given."]}, "run_times": {"this_calculation": ["r²SCAN single point with force-theorem magnetic anisotropy, stopped by an error, 2 runs (54 atoms, 36 k-points, spin-polarised): 31 to 47 min each on 16 vCPUs (Intel Xeon).", "r²SCAN single point with force-theorem magnetic anisotropy, stopped by an error (54 atoms, 36 k-points, spin-polarised): 59 min on 32 vCPUs (Intel Xeon).", "Together these used 52 vCPU-hours."]}}